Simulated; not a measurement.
{"formula": "HfNiCu4", "space_group": "F-43m", "property": "Bader charges", "method": {"name": "r²SCAN, with Bader's analysis of the density", "program": "our DFT code", "known_error": "In our tests on over 100 crystals, our DFT code's and VASP's mean charges of an element differed by 0.01 e in the median, and by about 0.3 e at most, in perchlorates, where our DFT code's match a calculation with all the electrons."}, "notes": ["A Bader charge is not an oxidation state: in a salt it's usually smaller, and in an alloy it also counts how the atoms share the space.", "Our own script averages the atoms' charges, and gives any maximum of the density on a bond between two like atoms of a non-metal or metalloid to those atoms.", "Electrons between the atoms, as in an electride, count as an atom's unless the density has a maximum there.", "The values leave out spin–orbit coupling."], "values": {"mean_charges_e": {"Hf": 1.67, "Ni": -0.34, "Cu": -0.33}, "mean_basin_volumes_Å3": {"Hf": 13.3, "Ni": 14.2, "Cu": 12.3}}, "structure": {"cell": {"a": 6.745}, "sites": [["Hf", "4a", 0, 0, 0], ["Ni", "4c", 0.25, 0.25, 0.25], ["Cu", "16e", 0.6242, 0.6242, 0.6242]], "relaxed_in": "r²SCAN", "starting_structure": "a calculated one from the Alexandria database"}, "ground_state": {"method": "r²SCAN", "program": "our DFT code", "energy_above_hull_meV_per_atom": 42, "magnetic_order": "none"}, "run_times": {"this_property": ["Our DFT code, r²SCAN single point with Bader charges (6 atoms, 11×11×11 k-mesh): 17 s on 4 vCPUs (AMD EPYC)."]}}